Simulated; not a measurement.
{"formula": "Ba5TaN4F2", "space_group": "Amm2", "property": "phonon spectrum", "method": {"name": "harmonic phonons by finite displacements in r²SCAN", "program": "Our DFT code for the forces and phonopy 4.13 for the interpolation, with our own scripts for the force constants and sums", "known_error": "In our tests of r²SCAN, 11 of 136 crystals with a measured structure had an imaginary mode, and in 7 crystals whose lowest mode was at 20i to 73i cm⁻¹, VASP's lay within 9 cm⁻¹ of it."}, "notes": ["The force constants are from frozen waves at 6 distinct wavevectors, on a superlattice that is at least 12 Å across.", "The zone's boundary is listed only where a wave doubles the cell.", "The dispersion's lines are in the reciprocal axes of the conventional cell, and run from Γ up to the wave that doubles the primitive cell. A point with * is interpolated, which is least sure for the lowest branches, and can make a real mode imaginary. Without the LO–TO splitting, its longitudinal modes may be too low at ζ = 0, and any interpolated point is less sure.", "A negative frequency is an imaginary one.", "Wavevectors q are in the reciprocal axes of the conventional cell. After ≡ comes the shortest equivalent one.", "The values leave out spin–orbit coupling.", "The remaining notes are on the crystal's structure and ground state.", "r²SCAN can choose the wrong magnetic order, or give one to a crystal that really has none."], "caution": "Some of these results are doubtful; see the notes after them.", "structure": {"cell": {"a": 7.868, "b": 10.44, "c": 6.377}, "sites": [["Ba", "2a", 0, 0, 0], ["Ba", "8f", 0.2746, 0.1765, 0.4835], ["Ta", "2b", 0.5, 0, 0.9932], ["N", "4c", 0.2984, 0, 0.1743], ["N", "4e", 0.5, 0.1542, 0.8146], ["F", "4d", 0, 0.2359, 0.7625]], "relaxed_in": "r²SCAN", "starting_structure": "a calculated one from the Alexandria database"}, "values": {"has_imaginary_modes": true, "most_imaginary_frequency_cm-1": -52, "most_imaginary_at": "q = (1/2, 0, 1) ≡ (1/2, 1, 0)", "highest_frequency_cm-1": 785, "optical_frequencies_at_gamma_cm-1": [50, 53, 56, 62, 64, 83, 98, 100, 102, 112, 112, 114, 127, 130, 136, 139, 141, 165, 179, 197, 203, 203, 259, 274, 323, 325, 349, 354, 413, 580, 594, 598, 778], "frequencies_at_zone_boundary_cm-1": {"q = (1/2, 0, 1) ≡ (1/2, 1, 0)": [-52, 38, 41, 55, 55, 58, 65, 81, 81, 85, 96, 100, 103, 121, 126, 131, 133, 134, 149, 157, 170, 178, 186, 202, 221, 239, 266, 332, 360, 366, 401, 403, 584, 615, 622, 785], "q = (0, 0, 1) ≡ (0, 1, 0)": [-31, -23, 43, 50, 53, 62, 66, 66, 69, 83, 99, 102, 111, 114, 116, 125, 137, 146, 149, 169, 170, 176, 202, 208, 217, 219, 219, 330, 338, 389, 402, 429, 586, 600, 624, 785], "q = (0, 1/2, 1/2)": [-23, 47, 50, 56, 59, 60, 61, 78, 79, 84, 90, 105, 111, 112, 121, 127, 134, 140, 144, 148, 185, 193, 205, 209, 213, 217, 250, 325, 340, 363, 377, 426, 589, 597, 632, 782], "q = (1/2, 1/2, 1/2)": [30, 39, 48, 58, 64, 72, 77, 83, 83, 89, 97, 101, 105, 108, 118, 131, 131, 132, 142, 142, 189, 195, 198, 209, 221, 242, 263, 328, 336, 375, 383, 397, 596, 606, 616, 781], "q = (1/2, 0, 0)": [35, 37, 37, 40, 52, 65, 70, 76, 95, 99, 100, 106, 111, 114, 118, 122, 125, 130, 131, 154, 162, 177, 200, 215, 238, 269, 308, 324, 325, 355, 365, 389, 580, 586, 649, 778]}, "dispersion_cm-1": {"(ζ, 0, 0)": {"ζ = 0": [0, 0, 0, 50, 53, 56, 62, 64, 83, 98, 100, 102, 112, 112, 114, 127, 130, 136, 139, 141, 165, 179, 197, 203, 203, 259, 274, 323, 325, 349, 354, 413, 580, 594, 598, 778], "ζ = 1/4*": [18, 20, 41, 50, 51, 57, 58, 72, 94, 99, 101, 105, 111, 113, 115, 123, 129, 130, 134, 151, 164, 178, 201, 210, 217, 272, 283, 323, 325, 354, 355, 404, 580, 586, 627, 778], "ζ = 1/2": [35, 37, 37, 40, 52, 65, 70, 76, 95, 99, 100, 106, 111, 114, 118, 122, 125, 130, 131, 154, 162, 177, 200, 215, 238, 269, 308, 324, 325, 355, 365, 389, 580, 586, 649, 778]}, "(0, ζ, 0)": {"ζ = 0": [0, 0, 0, 50, 53, 56, 62, 64, 83, 98, 100, 102, 112, 112, 114, 127, 130, 136, 139, 141, 165, 179, 197, 203, 203, 259, 274, 323, 325, 349, 354, 413, 580, 594, 598, 778], "ζ = 1/2*": [8, 26, 40, 40, 49, 60, 64, 70, 76, 89, 92, 98, 105, 113, 121, 122, 136, 144, 146, 156, 168, 177, 201, 203, 208, 238, 244, 324, 331, 379, 380, 420, 592, 593, 605, 782], "ζ = 1": [-31, -23, 43, 50, 53, 62, 66, 66, 69, 83, 99, 102, 111, 114, 116, 125, 137, 146, 149, 169, 170, 176, 202, 208, 217, 219, 219, 330, 338, 389, 402, 429, 586, 600, 624, 785]}, "(0, 0, ζ)": {"ζ = 0": [0, 0, 0, 50, 53, 56, 62, 64, 83, 98, 100, 102, 112, 112, 114, 127, 130, 136, 139, 141, 165, 179, 197, 203, 203, 259, 274, 323, 325, 349, 354, 413, 580, 594, 598, 778], "ζ = 1/2*": [-12, 32, 43, 56, 56, 59, 67, 85, 86, 92, 96, 99, 101, 107, 122, 128, 138, 139, 144, 151, 187, 194, 205, 209, 213, 213, 245, 333, 357, 357, 361, 427, 589, 603, 626, 782], "ζ = 11/12*": [-31, -18, 43, 49, 53, 64, 66, 66, 70, 83, 100, 100, 111, 114, 118, 121, 140, 146, 148, 169, 171, 176, 201, 210, 216, 219, 219, 332, 339, 386, 400, 431, 586, 602, 623, 785], "ζ = 1": [-31, -23, 43, 50, 53, 62, 66, 66, 69, 83, 99, 102, 111, 114, 116, 125, 137, 146, 149, 169, 170, 176, 202, 208, 217, 219, 219, 330, 338, 389, 402, 429, 586, 600, 624, 785]}}, "density_of_states": {"bin_width_cm-1": 40, "percent_of_modes": [4, 17, 19, 14, 7, 9, 3, 0, 6, 5, 2, 0, 0, 0, 4, 4, 0, 0, 0, 3], "percent_imaginary": 1.3}, "mean_frequency_cm-1": null, "zero_point_energy_meV_per_atom": null, "vibrational_entropy_J_per_K_mol_atoms": null, "isochoric_heat_capacity_J_per_K_mol_atoms": null}, "ground_state": {"method": "r²SCAN", "program": "our DFT code", "energy_above_hull_meV_per_atom": 60, "magnetic_order": "ferromagnetic", "kind_of_order_is_decided_in_this_method": false}, "notes_on_the_results": {"notes": ["With so small a gap the electrons are smeared by 0.15 eV, as a metal's are, which can put some of them across it.", "The band gap in r²SCAN is too small for Born charges, so the LO–TO splitting is left out near Γ, and the top of each band of modes may be too low. So may the highest frequency, and any gap between the bands may be too wide or not be real.", "There are imaginary modes at 3 of the 6 wavevectors that were calculated. The lowest calculated mode is 52i cm⁻¹ at q = (1/2, 0, 1) ≡ (1/2, 1, 0). It has 63% of its kinetic energy on Ba, 24% on F and 13% on N. F moves furthest. So the crystal would distort at 0 K, unless zero-point motion prevents it. Heat can make such a structure stable, which harmonic phonons can't show.", "The sums over the modes don't count as values, since they need every mode to be real. With every imaginary mode, which is 1.3% of all, taken as a real one of the same size, the sums over the zone give a mean frequency of 214 cm⁻¹, a zero-point energy of 39.9 meV per atom, and at 298 K an entropy of 34.5 and a heat capacity of 22.0 J/(K·mol of atoms). The lowest gap in the spectrum runs from 308 to 318 cm⁻¹.", "The forces are those of its calculated ferromagnetic order at 0 K.", "The remaining notes are on the crystal's structure and ground state.", "The magnetic order is undecided, since a rougher run with opposed spins, which are slight within the atomic spheres, ended near or below parallel spins and wasn't followed up.", "In r²SCAN, a gap as narrow as this crystal's is often half the real one, or less."]}, "run_times": {"this_property": ["Our DFT code, r²SCAN single point, 93 runs (spin-polarised): from 26 s (12 atoms, 360 k-points) to 3.8 min (24 atoms, 180 k-points) on 16 vCPUs, summing to 2.8 h.", "phonopy, phonon spectrum and thermal properties from given force constants (12 atoms): 2 s on 4 vCPUs (AMD EPYC).", "phonopy, phonon density of states from given force constants (12 atoms): 2 s on 4 vCPUs (AMD EPYC).", "phonopy, phonon dispersion from given force constants (12 atoms): 2 s on 4 vCPUs (AMD EPYC).", "Together these used 45 vCPU-hours."]}}